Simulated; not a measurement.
{"series": "Core levels after a step on bare Mo(110): Ti(NMe₂)₄ loses one NMe₂ after another, the first as it arrives from the gas", "what_changes": "the number of ligands already lost", "about": "These values are gathered from the members' own records, and the series may have further members that aren't given here. A pair of members is compared in the methods that have both. The methods disagree on it if two put it in opposite orders, each by more than any stated margin, and it's otherwise too close to tell if one is within that margin. Signs are counted likewise. A percentage is null where the mean size is within the margin. Agreement between methods doesn't show that they're right.", "quantities": [{"quantity": "Ti 2p3/2 binding energy from the Fermi level, in eV", "methods_and_checks": ["Plane-wave PAW DFT in VASP 6.6.1, as the difference of total energies with and without a core hole, corrected on a surface for the hole's periodic images. Each functional takes the same structure, which r²SCAN+rVV10 in our DFT code relaxed, mostly from a learned potential's proposal. Each element's binding energies are tied to one measured line, so the functionals' agreement on their size shows little, and it's their changes between members that test them. The runs have a frozen core, and on our test molecules r²SCAN's 2p shifts of Al, Si, P and S were on average 6 to 7% larger than all-electron PySCF's, by up to 0.6 eV, and some metals' were off by as large a share or more. A small shift whose initial- and final-state parts nearly cancel can be off by a larger one. A member with unlike atoms of an element gives the sort that its note names. Unless the quantity names an element, that atom can be of another element from one member to the next, as the one that binds comes first. Outside metals each face has its own zero, its vacuum level, so a change of binding energy between faces includes that of their potentials, and spectra wouldn't show it as it stands. Members can differ in their site and coverage, and their own records have the known errors."], "members": [{"member": "0", "note": "2p3/2 of Ti in C6H18N3Ti, bonded to 3 N, and to 2 Mo of the surface; its own record has a doubt; its sort is unchecked against measurements. The runs have no spin, and for such a Ti cases with and without spin compare poorly.", "RPBE": 454.39, "PBEsol": 454.36}, {"member": "1", "note": "2p3/2 of Ti in C4H12N2Ti, bonded to 2 N, and to 2 Mo of the surface; its own record has a doubt; its sort is unchecked against measurements. The runs are spin-polarised, and for such a Ti cases with and without spin compare poorly.", "r²SCAN": 453.76, "RPBE": 453.97, "PBEsol": 454.01}]}, {"quantity": "N 1s binding energy from the Fermi level, in eV", "methods_and_checks": ["Plane-wave PAW DFT in VASP 6.6.1, as the difference of total energies with and without a core hole, corrected on a surface for the hole's periodic images. Each functional takes the same structure, which r²SCAN+rVV10 in our DFT code relaxed, mostly from a learned potential's proposal. Each element's binding energies are tied to one measured line, so the functionals' agreement on their size shows little, and it's their changes between members that test them. The runs have a frozen core, and on our test molecules r²SCAN's 2p shifts of Al, Si, P and S were on average 6 to 7% larger than all-electron PySCF's, by up to 0.6 eV, and some metals' were off by as large a share or more. A small shift whose initial- and final-state parts nearly cancel can be off by a larger one. A member with unlike atoms of an element gives the sort that its note names. Unless the quantity names an element, that atom can be of another element from one member to the next, as the one that binds comes first. Outside metals each face has its own zero, its vacuum level, so a change of binding energy between faces includes that of their potentials, and spectra wouldn't show it as it stands. Members can differ in their site and coverage, and their own records have the known errors."], "members": [{"member": "0", "note": "1s of N in C2H6N, bonded to 2 C, and to 2 Mo of the surface; its sort is unchecked against measurements", "r²SCAN": 398.49, "RPBE": 398.53, "PBEsol": 398.68}, {"member": "1", "note": "1s of N in C2H6N, bonded to 2 C, and to 2 Mo of the surface; its own record has a doubt; its sort is unchecked against measurements", "r²SCAN": 398.43, "RPBE": 398.48, "PBEsol": 398.64}], "agreement": {"margin": 0.1, "all methods": {"on_each_member's_sign": {"agree": 2, "disagree": 0}, "on_each_pair's_order": {"agree": 0, "disagree": 0, "too_close_to_tell": 1}}, "RPBE against r²SCAN": {"on_each_member's_sign": {"agree": 2, "disagree": 0}, "on_each_pair's_order": {"agree": 0, "disagree": 0, "too_close_to_tell": 1}, "mean_difference": 0.045, "mean_absolute_difference_as_percent_of_the_mean_size": 0.0, "mean_absolute_difference_in_changes_between_members_as_percent_of_their_mean_size": null}, "PBEsol against r²SCAN": {"on_each_member's_sign": {"agree": 2, "disagree": 0}, "on_each_pair's_order": {"agree": 0, "disagree": 0, "too_close_to_tell": 1}, "mean_difference": 0.2, "mean_absolute_difference_as_percent_of_the_mean_size": 0.1, "mean_absolute_difference_in_changes_between_members_as_percent_of_their_mean_size": null}}}, {"quantity": "C 1s binding energy from the Fermi level, in eV", "methods_and_checks": ["Plane-wave PAW DFT in VASP 6.6.1, as the difference of total energies with and without a core hole, corrected on a surface for the hole's periodic images. Each functional takes the same structure, which r²SCAN+rVV10 in our DFT code relaxed, mostly from a learned potential's proposal. Each element's binding energies are tied to one measured line, so the functionals' agreement on their size shows little, and it's their changes between members that test them. The runs have a frozen core, and on our test molecules r²SCAN's 2p shifts of Al, Si, P and S were on average 6 to 7% larger than all-electron PySCF's, by up to 0.6 eV, and some metals' were off by as large a share or more. A small shift whose initial- and final-state parts nearly cancel can be off by a larger one. A member with unlike atoms of an element gives the sort that its note names. Unless the quantity names an element, that atom can be of another element from one member to the next, as the one that binds comes first. Outside metals each face has its own zero, its vacuum level, so a change of binding energy between faces includes that of their potentials, and spectra wouldn't show it as it stands. Members can differ in their site and coverage, and their own records have the known errors."], "members": [{"member": "0", "note": "1s of C in C2H6N, bonded to 3 H and N; its sort is unchecked against measurements", "r²SCAN": 285.49, "RPBE": 285.43, "PBEsol": 285.39}, {"member": "1", "note": "1s of C in C2H6N, bonded to 3 H and N; its own record has a doubt; its sort is unchecked against measurements", "r²SCAN": 285.5, "RPBE": 285.45, "PBEsol": 285.41}], "agreement": {"margin": 0.1, "all methods": {"on_each_member's_sign": {"agree": 2, "disagree": 0}, "on_each_pair's_order": {"agree": 0, "disagree": 0, "too_close_to_tell": 1}}, "RPBE against r²SCAN": {"on_each_member's_sign": {"agree": 2, "disagree": 0}, "on_each_pair's_order": {"agree": 0, "disagree": 0, "too_close_to_tell": 1}, "mean_difference": -0.055, "mean_absolute_difference_as_percent_of_the_mean_size": 0.0, "mean_absolute_difference_in_changes_between_members_as_percent_of_their_mean_size": null}, "PBEsol against r²SCAN": {"on_each_member's_sign": {"agree": 2, "disagree": 0}, "on_each_pair's_order": {"agree": 0, "disagree": 0, "too_close_to_tell": 1}, "mean_difference": -0.095, "mean_absolute_difference_as_percent_of_the_mean_size": 0.0, "mean_absolute_difference_in_changes_between_members_as_percent_of_their_mean_size": null}}}, {"quantity": "shift from the substrate's own line, of a surface atom that the species has changed, in eV", "methods_and_checks": ["Plane-wave PAW DFT in VASP 6.6.1, as the difference of total energies with and without a core hole, corrected on a surface for the hole's periodic images. Each functional takes the same structure, which r²SCAN+rVV10 in our DFT code relaxed, mostly from a learned potential's proposal. Each element's binding energies are tied to one measured line, so the functionals' agreement on their size shows little, and it's their changes between members that test them. The runs have a frozen core, and on our test molecules r²SCAN's 2p shifts of Al, Si, P and S were on average 6 to 7% larger than all-electron PySCF's, by up to 0.6 eV, and some metals' were off by as large a share or more. A small shift whose initial- and final-state parts nearly cancel can be off by a larger one. A member with unlike atoms of an element gives the sort that its note names. Unless the quantity names an element, that atom can be of another element from one member to the next, as the one that binds comes first. Outside metals each face has its own zero, its vacuum level, so a change of binding energy between faces includes that of their potentials, and spectra wouldn't show it as it stands. Members can differ in their site and coverage, and their own records have the known errors."], "members": [{"member": "0", "note": "3d5/2 of surface Mo bonded to 10 Mo, and to N of the species; its sort is unchecked against measurements", "r²SCAN": -0.14, "RPBE": -0.16, "PBEsol": -0.15}, {"member": "1", "note": "3d5/2 of surface Mo bonded to 10 Mo, and to N of the species; its own record has a doubt; its sort is unchecked against measurements", "r²SCAN": -0.11, "RPBE": -0.13, "PBEsol": -0.13}], "agreement": {"margin": 0.1, "all methods": {"on_each_member's_sign": {"agree": 2, "disagree": 0}, "on_each_pair's_order": {"agree": 0, "disagree": 0, "too_close_to_tell": 1}}, "RPBE against r²SCAN": {"on_each_member's_sign": {"agree": 2, "disagree": 0}, "on_each_pair's_order": {"agree": 0, "disagree": 0, "too_close_to_tell": 1}, "mean_difference": -0.02, "mean_absolute_difference_as_percent_of_the_mean_size": 16.0, "mean_absolute_difference_in_changes_between_members_as_percent_of_their_mean_size": null}, "PBEsol against r²SCAN": {"on_each_member's_sign": {"agree": 2, "disagree": 0}, "on_each_pair's_order": {"agree": 0, "disagree": 0, "too_close_to_tell": 1}, "mean_difference": -0.015, "mean_absolute_difference_as_percent_of_the_mean_size": 12.0, "mean_absolute_difference_in_changes_between_members_as_percent_of_their_mean_size": null}}}]}